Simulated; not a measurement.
{"formula": "SrAg2Ge2", "space_group": "I4/mmm", "property": "optical response and colour of a metal", "method": {"name": "r²SCAN", "program": "dft", "known_error": "In our tests on 21 metals, its reflectance near 633 nm missed the measured one by 4 percentage points in the median, but by 19 to 28 in copper, TiN and AuAl₂, and in an earlier test by 38 in VN."}, "notes": ["The spectrum is that of independent particles, without local fields or spin–orbit coupling. The free electrons' damping isn't calculated, but taken as 0.1 eV. The transitions between bands are smeared by 0.1 eV, and their lifetimes, which would smooth peaks and dips, are left out.", "A reflectance is a flat surface's at normal incidence, and the colour is that of its mirror reflection in daylight. They and ε are means over polarisations. The film is free-standing and has that mean ε, and the sunlight is AM1.5G. The sphere is far smaller than the wavelength, and a value for a range is a mean over photon energy. The dip is the lowest clear local minimum from 390 to 750 nm, and its place is only rough.", "r²SCAN puts the filled d bands of Ag too high, so any transitions from them begin too low, in a true metal by some tenths of an eV.", "The lowest plasmon is taken as the first energy at which ε₁ rises through zero with an ε₂ under 2, or under 5 if that zero is sharp. The strongest peak of energy loss can lie far higher. Over 8 eV ε₁ often grazes zero, so the plasmon can be many eV wide, and another zero could have counted. Its energy hasn't been tested against measurement."], "values": {"unscreened_plasma_energy_of_free_electrons_eV": 5.35, "least_unscreened_plasma_energy_over_polarisations_eV": 4.86, "polarisation_of_plasmon_and_onset": "along c", "lowest_plasmon_eV": 12.89, "interband_onset_eV": null, "reflectance_percent": {"450 nm": 43, "550 nm": 38, "633 nm": 33, "650 nm": 34}, "permittivity_at_633_nm": {"ε1": 1.6, "ε2": 7.5}, "dip_in_reflectance": {"wavelength_nm": 630, "reflectance_percent": 33}, "interband_ε2": {"0.5 eV": 23, "0.75 eV": 20, "1 eV": 15, "1.25 eV": 10, "1.5 eV": 8.1, "2 eV": 7.5, "3 eV": 12, "5 eV": 7.0}, "colour_CIELAB": {"L*": 68, "a*": -3, "b*": -7, "C*": 7}, "sunlight_absorbed_by_an_opaque_piece_percent": 47, "daylight_through_a_10_nm_film_percent": 44, "width_of_hyperbolic_range_eV": 0.0, "absorption_of_a_small_sphere_in_water_um2_per_um3": {"400 to 700 nm": 17, "700 to 1350 nm": 12}, "mean_interband_ε2_from_800_to_2500_nm": 15}, "structure": {"cell": {"a": 4.469, "c": 10.767}, "sites": [["Sr", "2a", 0, 0, 0], ["Ag", "4d", 0, 0.5, 0.25], ["Ge", "4e", 0, 0, 0.3861]], "relaxed_in": "r²SCAN", "starting_structure": "a measured one from the Crystallography Open Database"}, "ground_state": {"method": "r²SCAN", "program": "dft", "energy_above_hull_meV_per_atom": 0, "magnetic_order": "none"}, "notes_on_the_results": {"notes": ["The free electrons' plasma energy is 5.35 eV (4.9 across c and 6.2 along c). The plasmon is given for light polarised along c, where the crystal conducts best. That polarisation's ε₁ first rises through zero at 3.84 eV, but with an ε₂ of 6.5 that is too damped to count as a plasmon. The lowest zero that is sharp, or has little loss, is the plasmon at 12.89 eV.", "Up to 8 eV, the mean ε₂ of the transitions between bands has local peaks of 12 at 3.0 eV and 11 at 4.2 eV. For light polarised along c, the ε₂ of the transitions between bands is already over 1 at 0.3 eV, the lowest energy that is looked at, so no onset is given. A clear window, in which it stays under 1 just above the plasmon, is looked for only where the plasmon lies under 5 eV.", "At 633 nm, by axis, ε is 3.8 + 5.5i across c and −2.6 + 12i along c. Depending on the polarisation, it reflects 25% across c and 50% along c, a contrast of 25 points.", "Between 0.5 and 5 eV, a small sphere of it in water absorbs with its most prominent peak at 1.80 eV, where its cross-section for each volume is 18 μm² per μm³ and ε is −6.7 + 9.1i for the polarisation that absorbs most. By 5 eV that cross-section has risen further, to 74. The sphere's plasmon needs ε₁ near −3.5 and a small ε₂.", "From 1.63 eV to 3.84 eV, ε₁ is negative for one polarisation and positive for another, and that is the widest of several such stretches. But to count as hyperbolic it has to be larger in size than ε₂ in both, and no such range is 0.05 eV wide. Within that stretch it comes nearest at 2.90 eV, where ε is 7.3 + 12i across c and −5.3 + 9.0i along c."]}, "run_times": {"this_property": ["r²SCAN single point with independent-particle optics (5 atoms, 576 k-points, 37 empty bands): 92 s on 4 vCPUs (AMD EPYC)."]}}